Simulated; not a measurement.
{"material": "amorphous Ga₇Te₇₈Se₁₅", "nominal_atomic_percent": {"Ga": 7.0, "Se": 15.0, "Te": 78.0}, "how_its_cells_were_made": "A learned potential (a NEP) cooled 6 melts of about 100 atoms (starting temperature 1200 K) at 0.7 K/ps, under 0.3 GPa, and another, PET-MAD, annealed them. VASP, in r²SCAN+rVV10 without spin, then relaxed each glass's atoms and volume at 0 K. The melts were cooled under a load, which was chosen to bring six trial glasses near their measured densities. So fast a quench leaves more disorder than a real glass has, and the composition may really crystallise or unmix.", "cell": "Number 3 of 6. One cell's values scatter about the glass's.", "atoms_in_the_cell": {"Ga": 6, "Se": 15, "Te": 77}, "structure": {"method": "A learned potential's quench, last relaxed in r²SCAN+rVV10 by our DFT code.", "cubic_cell_side_angstrom": 15.117, "positions_angstrom": {"Ga": [[13.76, 8.52, 5.07], [3.25, 3.69, 8.17], [0.45, 9.53, 2.3], [1.88, 6.53, 6.22], [1.83, 10.21, 5.58], [1.41, 0.66, 5.17]], "Se": [[11.52, 8.06, 6.08], [3.18, 8.26, 5.24], [1.88, 1.33, 11.04], [0.34, 13.8, 6.08], [3.17, 1.28, 8.31], [14.76, 10.01, 6.58], [7.88, 10.12, 10.57], [14.92, 6.36, 4.89], [0.15, 2.68, 5.33], [1.73, 11.21, 3.37], [11.76, 14.57, 11.34], [13.29, 9.07, 2.82], [0.21, 9.86, 15.06], [3.69, 0.99, 5.99], [2.89, 4.39, 5.93]], "Te": [[8.2, 12.64, 9.96], [5.63, 3.95, 11.66], [5.85, 13.23, 8.58], [11.51, 3.32, 12.33], [14.03, 8.12, 8.95], [5.62, 6.9, 8.36], [6.88, 14.72, 4.32], [9.38, 11.34, 5.24], [4.8, 10.43, 8.64], [3.84, 7.54, 0.7], [1.75, 4.79, 10.0], [2.67, 3.01, 1.83], [1.54, 7.0, 2.77], [12.96, 1.78, 4.66], [5.09, 1.84, 2.59], [7.05, 8.68, 2.17], [4.73, 13.28, 5.51], [1.69, 7.23, 8.76], [2.59, 11.77, 7.62], [14.75, 13.56, 13.89], [12.87, 2.46, 10.0], [6.23, 1.11, 0.05], [6.17, 6.29, 4.09], [6.34, 10.38, 14.31], [4.82, 4.97, 1.35], [10.84, 6.02, 2.3], [2.97, 6.76, 13.26], [8.67, 6.34, 0.66], [1.93, 1.84, 13.61], [11.6, 3.81, 0.74], [10.46, 12.8, 12.7], [11.94, 11.88, 2.02], [10.82, 2.49, 8.15], [2.35, 11.15, 14.4], [9.49, 1.48, 3.55], [13.19, 6.97, 14.86], [14.74, 13.91, 2.18], [4.06, 8.69, 11.6], [13.44, 1.26, 1.99], [9.33, 14.36, 6.24], [2.41, 13.93, 11.01], [12.97, 6.25, 10.69], [14.11, 14.93, 7.93], [2.1, 0.0, 2.67], [0.07, 5.44, 0.9], [5.64, 0.87, 10.71], [14.54, 2.81, 13.47], [6.34, 6.52, 12.56], [8.84, 3.55, 5.31], [5.52, 10.94, 2.74], [11.75, 10.47, 9.65], [4.32, 14.19, 14.7], [14.91, 13.16, 11.11], [9.52, 8.66, 4.1], [7.5, 7.46, 6.36], [6.07, 3.79, 5.51], [9.8, 7.95, 13.8], [5.67, 12.65, 12.88], [5.95, 4.13, 8.65], [9.0, 6.31, 11.67], [7.69, 0.38, 8.32], [9.47, 9.07, 8.87], [7.85, 12.99, 1.88], [11.93, 5.55, 6.3], [12.01, 12.2, 4.77], [10.17, 5.15, 8.44], [8.64, 3.2, 12.06], [12.76, 0.42, 13.62], [14.29, 7.88, 12.49], [11.69, 13.6, 7.99], [10.43, 14.17, 1.57], [1.98, 10.6, 11.73], [5.98, 10.72, 5.46], [9.21, 2.44, 0.93], [12.14, 10.51, 12.4], [7.75, 0.44, 12.44], [8.89, 11.0, 0.08]]}}, "density": {"method": "The volume that VASP's r²SCAN+rVV10 gave after the learned potential's quench.", "known_error": "It was about 4% under the measured density in 32 chalcogenide glasses and films.", "g_per_cm3": 5.49}, "thermal_conductivity": {"method": "Calculated by the harmonic theory of Allen and Feldman, in r²SCAN+rVV10 without spin, by our plane-wave PAW DFT code. That relaxed the cell's atoms again at its volume, to 0.003 eV/Å, and found its force constants by perturbation theory, at 420 eV and Γ. They were interpolated to 4×4×4 wavevectors. The long-ranged forces of the Born charges are left out in this cell, where the filled and empty levels at that k-point, which may be a defect's, lie within 0.5 eV, and the levels there are smeared by 0.05 eV. A mode's diffusivity sums its couplings to the others by the heat flux, and we gave that sum's delta function a Gaussian's standard deviation of 0.27 meV, which is four spacings of the lower half of the modes. The modes have Bose–Einstein statistics, and the structure is frozen at every temperature. Anharmonicity, the long free paths of sound waves, any electrons' heat and a film's interfaces are left out.", "known_error": "It usually reads low, and it failed its check on changes. For about 35 chalcogenide glasses and films at room temperature, it gave a median of about 0.75 of the measured value, and 0.6 to 1.15 for eight in ten. Most bulk selenides read about 0.7, as did Ge₂Sb₂Te₅, the best-measured film, while one laboratory's films and two Te-rich glasses mostly read high. It followed the changes among bulk Ge–Ga–Se glasses, but among like tellurides it did worse than assuming none. Other temperatures are unchecked, and many such glasses soften or crystallise below 600 K.", "cautions": ["Some of these results are doubtful; see the notes after them."], "at_300_k_w_per_m_k": 0.144, "along_x_y_and_z_at_300_k_w_per_m_k": [0.151, 0.146, 0.135], "by_temperature_w_per_m_k": {"100 K": 0.137, "150 K": 0.141, "200 K": 0.143, "250 K": 0.143, "300 K": 0.144, "400 K": 0.144, "500 K": 0.145, "600 K": 0.145}, "notes_on_the_results": {"cautions": ["In this cell, some interpolated modes away from Γ are imaginary, and are left out."]}}, "run_times": ["r²SCAN+rVV10 relaxation, perturbation theory and Allen–Feldman sums in our DFT code (98 atoms): 5,289 s on 16 vCPUs (AMD EPYC)."]}